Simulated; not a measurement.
{"title": "SnCl₄(g) → SnCl₃* + Cl*, at neighbouring atoms of two dimers in one row (bare Si and bare Si) on otherwise H-covered Si(001)-2×1", "sort": "dissociative adsorption", "process": "epitaxy on Si from the vapour, or its doping, pretreatment or contamination", "equation": "SnCl₄(g) → SnCl₃* + Cl*", "surface": "H-covered Si(001)-2×1: rows of dimers, eight to a cell. Each dangling bond bears H, except at the reacting site. The site is neighbouring atoms of two dimers in one row (Si and Si), which are bare. What it costs to uncover a site isn't counted. In the equation, * marks a group on the surface.", "molecules": ["tin tetrachloride"], "series": [{"series": "dissociative adsorption, as the site changes (reaction: SnCl₄(g) → SnCl₃* + Cl*; crystal: Si; face: (001)-2×1; cover of the other sites: H)", "what_changes": "the site", "here": "at neighbouring atoms of two dimers in one row (bare Si and bare Si)"}, {"series": "dissociative adsorption, as the reaction changes (crystal: Si; face: (001)-2×1; cover of the other sites: H; at neighbouring atoms of two dimers in one row (bare Si and bare Si))", "what_changes": "the reaction", "here": "SnCl₄(g) → SnCl₃* + Cl*"}, {"series": "dissociative adsorption, as the site's atoms change (reaction: SnCl₄(g) → SnCl₃* + Cl*; crystal: Si; face: (001)-2×1; cover of the other sites: H; site: neighbouring atoms of two dimers in one row)", "what_changes": "the site's atoms", "here": "at neighbouring atoms of two dimers in one row (bare Si and bare Si)"}], "method": {"slab": "The slab has 7 atomic layers, and was built at the bulk's r²SCAN+rVV10 lattice constants. Its lowest two layers are held, as is the underside's ending of H. The top's reconstruction and cover were chosen, and weren't tested against others. For this record DFT relaxed all but the 64 held atoms of the slab's 158 (Si₁₁₂H₄₆), in a periodic cell of 15.37 by 15.37 Å at 90° (2.36 nm²) that is 27.5 Å high.", "dft": "Plane-wave PAW DFT in our DFT code, with a cutoff of 510 eV (around which the plane waves fade out), the single k-point (0.25, 0.25), Gaussian smearing of 0.02 eV and a dipole correction. Each gas is one molecule in a box, at the same cutoff. Structures were converged on r²SCAN+rVV10's own forces, to 0.03 eV/Å unless a doubt says otherwise, by our optimiser, in which a learned potential only chooses the next point. Each energy is then a single point with a search for lower electronic states, magnetic ones included. The values in HSE06-D3(BJ), rev-vdW-DF2, RPBE and ωB97M-V are such single points on r²SCAN+rVV10's structures, and not those methods' own minima or saddles. RPBE has no dispersion term, so can put a state that dispersion binds, as it does a large adsorbed molecule, far too high.", "search": "Paths were searched with the potential PET-MAD (PET-MAD-S 1.6, learned from r²SCAN without spin), with D3(BJ) added. From 2 choices of reacting atoms it relaxed 80 poses with the bonds half made, tried to climb from 4 of them to saddles, and drove the bonds from 10 other starts, and found 10 paths, repeats included. One of the lowest paths was then tried in DFT. A lower path, or another reaction altogether, may exist. Any barrier between the gas and the path's start wasn't searched for in DFT.", "zero_point_terms": "They are harmonic, from the vibrations of 14 atoms at and around the reacting bonds, with all the others held. Each is for r²SCAN+rVV10's own states, and needn't suit a method whose value is between others."}, "known_errors": ["This sort of step missed our check against measurements. Against 3 measured activation energies of hydrides' and HCl's sticking on Si(001) and Ge(001), with zero-point terms added and the lowest of our mechanisms for each, r²SCAN+rVV10 was off by 0.33 eV on average (98% of their mean size), and too low in each. On the same structures the error was 0.26 eV (77%) in HSE06-D3(BJ), 0.21 eV (62%) in rev-vdW-DF2, 0.19 eV (57%) in RPBE. An apparent activation energy of sticking is only a rough measure of the saddle's energy from the gas.", "In 94 random steps of this kind, a second search with two to four times the tries found a path more than 0.1 eV lower, or one with no barrier, in 6, where barriers averaged 1.0 eV. Six slower ones hadn't ended, and neither search can find a mechanism that wasn't among its routes.", "On our structures, mostly of non-metals, VASP's single points repeated 133 of r²SCAN+rVV10's barriers to 0.008 eV on average (1% of their mean size), and 159 reaction energies to 0.012 eV (1%). A finer k-mesh moved such values by under 0.01 eV on average (under 1%), and by 0.17 eV at most.", "Energies are electronic ones, extrapolated to no smearing, with no zero-point, thermal or entropy terms and no spin–orbit coupling. They hold for this slab and coverage, and the slab's size wasn't varied for this case."], "reacting_bonds": {"site_and_mechanism": "SnCl₃ goes to a surface Si atom and Cl to the other", "bonds_to_form": ["Sn159–Si15", "Cl160–Si11"], "bonds_to_break": ["Sn159–Cl160"]}, "outcome": "No barrier was found along this path. DFT followed it downhill to the reacted state. It starts 0.33 eV below the reactants apart, with the gas's nearest atom 3.4 Å from one of the surface's.", "values": [{"quantity": "barrier from the path's start to its end", "definition": "No saddle was found, in r²SCAN+rVV10. The other methods didn't test that.", "eV": {"r²SCAN+rVV10": 0.0}}, {"quantity": "reaction energy", "definition": "The energy of the path's end less that of the reactants apart. It's negative where the step releases energy. The product is the minimum in which this path ends, and may not be the lowest.", "eV": {"r²SCAN+rVV10": -3.38, "HSE06-D3(BJ)": -3.67, "rev-vdW-DF2": -3.41, "RPBE": -2.42, "ωB97M-V": -3.82}, "agreement": "The slab's 4 methods with dispersion agree on the sign, and span 0.44 eV, or 13% of r²SCAN+rVV10's value. RPBE, without dispersion, has the same sign as r²SCAN+rVV10.", "zero_point_term_to_add_eV": {"r²SCAN+rVV10": 0.04}}], "states": {"about": "All of these are r²SCAN+rVV10's, unless a key names another method. An atom's number is its place in the cell, and a bonded neighbour is any atom within about 1.3 times the sum of the covalent radii, which at a saddle can be a mere contact. Energies count from the surface before the step, with any arriving gas far away. Stiff vibrations are the harmonic ones above 1300 cm⁻¹, of the atoms around the reacting bonds alone. Bader's charges are left out where their basins were doubtful, and on a slab with covalent bonds between like atoms, where their signs can mislead. Löwdin's are on another scale, and are too positive by the electrons that their orbitals miss, as their mean shows. Atoms' moments are Hirshfeld's. A slab's gap and edges are those of the whole thin slab at its k-points, surface states and underside included, so they aren't the material's own. Those points omit Γ, so they can overstate even the slab's gap, and serve only to compare states. Where a molecule has no bound empty level, its LUMO is a state of its box. The dipole is the whole cell's, and is positive where its positive end is on top.", "in_order": [{"state": "the surface before the step", "is": "a minimum", "stiff_vibrations_per_cm": [2157, 2160], "bonded_neighbours_Å": {"Si11": "Si27 2.34, Si23 2.34, Si12 2.40", "Si15": "Si31 2.34, Si27 2.34, Si16 2.40"}, "loewdin_charges_e": {"Si11": 0.03, "Si15": 0.02, "mean of all atoms": 0.04}, "moments_muB": {"cell": 0.0, "Si15": -0.57, "Si11": 0.57}, "gap_eV": {"r²SCAN+rVV10": 1.24, "HSE06-D3(BJ)": 1.55}, "band_edges_from_the_vacuum_eV": {"r²SCAN+rVV10": {"highest_filled": -5.13, "lowest_empty": -3.89}, "HSE06-D3(BJ)": {"highest_filled": -5.3, "lowest_empty": -3.74}}, "dipole_e_Å": 0.19}, {"state": "the arriving gas", "is": "a molecule of SnCl₄", "lengths_Å": {"Sn159–Cl160": 2.29}, "bonded_neighbours_Å": {"Sn159": "Cl160 2.29, Cl163 2.30, Cl161 2.30, Cl162 2.30", "Cl160": "Sn159 2.29"}, "loewdin_charges_e": {"Sn159": 1.33, "Cl160": -0.27, "mean of all atoms": 0.05}, "homo_lumo_gap_eV": {"r²SCAN+rVV10": 4.75, "HSE06-D3(BJ)": 5.72}}, {"state": "the path's start", "is": "no minimum, but the point from which DFT's free relaxation began, as the potential's search placed it", "energy_eV": -0.33, "lengths_Å": {"Sn159–Si15": 4.49, "Cl160–Si11": 3.87, "Sn159–Cl160": 2.3}}, {"state": "the path's end", "is": "a minimum", "energy_eV": -3.38, "lengths_Å": {"Sn159–Si15": 2.59, "Cl160–Si11": 2.08, "Sn159–Cl160": 4.35}, "stiff_vibrations_per_cm": [2167, 2178], "bonded_neighbours_Å": {"Si11": "Cl160 2.08, Si23 2.35, Si27 2.35, Si12 2.41", "Si15": "Si27 2.35, Si31 2.36, Si16 2.41, Sn159 2.59", "Sn159": "Cl162 2.33, Cl163 2.35, Cl161 2.36, Si15 2.59", "Cl160": "Si11 2.08"}, "loewdin_charges_e": {"Si11": 0.37, "Si15": -0.03, "Sn159": 1.02, "Cl160": -0.23, "mean of all atoms": 0.04}, "gap_eV": {"r²SCAN+rVV10": 1.95, "HSE06-D3(BJ)": 2.4}, "dipole_e_Å": -0.5}]}, "structures": {"about": "Positions in Å of the reacting groups and the atoms that hold them, with the vacuum along +z. The slab is periodic in its plane, so two bonded atoms may be printed a cell apart. The minima and saddles are r²SCAN+rVV10's.", "the path's start": "Si11 8.42 7.68 14.94; Si12 10.82 7.68 14.99; Si15 8.42 11.54 14.95; Si16 10.82 11.53 15.00; Si23 7.79 5.76 13.76; Si27 7.77 9.61 13.80; Si31 7.79 13.46 13.77; Sn159 8.19 11.42 19.44; Cl160 8.77 9.48 18.34; Cl161 6.11 12.10 18.75; Cl162 8.14 11.03 21.70; Cl163 9.72 13.07 18.99", "the path's end": "Si11 8.42 7.66 14.95; Si12 10.83 7.68 14.98; Si15 8.45 11.52 14.90; Si16 10.85 11.53 14.98; Si23 7.79 5.74 13.75; Si27 7.77 9.58 13.75; Si31 7.80 13.48 13.76; Sn159 7.57 11.99 17.29; Cl160 7.65 7.66 16.88; Cl161 5.74 13.47 17.10; Cl162 6.81 10.50 18.90; Cl163 9.21 13.27 18.38"}, "run_times": ["relaxations with the learned potential PET-MAD and D3(BJ) (158 atoms): 51 s on 8 vCPUs (AMD EPYC).", "r²SCAN+rVV10 relaxation in our DFT code, with the learned potential PET-MAD choosing the steps, 5 runs (158 atoms): 43 to 257 s each on 16 vCPUs (AMD EPYC, Intel Xeon).", "r²SCAN+rVV10 single point in our DFT code, with a search for lower electronic states, 7 runs (158 to 163 atoms): 191 to 449 s each on 16 vCPUs (AMD EPYC).", "search for the step's paths with the learned potential PET-MAD and D3(BJ) (163 atoms): 761 s on 16 vCPUs (Intel Xeon).", "r²SCAN+rVV10 relaxation of a molecule in our DFT code, with the learned potential PET-MAD choosing the steps (5 atoms): 12 s on 8 vCPUs (AMD EPYC).", "r²SCAN+rVV10 single point of a molecule in our DFT code, with a search for lower electronic states (5 atoms): 16 s on 8 vCPUs (AMD EPYC).", "r²SCAN+rVV10 search for saddles and their ends in our DFT code, with the learned potential PET-MAD choosing the steps (163 atoms): 757 s on 16 vCPUs (AMD EPYC).", "rev-vdW-DF2 single point of a molecule in our DFT code, with a search for lower electronic states (5 atoms): 15 s on 8 vCPUs (AMD EPYC).", "RPBE single point of a molecule in our DFT code, with a search for lower electronic states (5 atoms): 8 s on 8 vCPUs (AMD EPYC).", "HSE06-D3(BJ) single point of a molecule in our DFT code, with a search for lower electronic states (5 atoms): 21 s on 8 vCPUs (AMD EPYC).", "ωB97M-V single point of a molecule in our DFT code, with a search for lower electronic states (5 atoms): 60 s on 8 vCPUs (AMD EPYC).", "rev-vdW-DF2 single point in our DFT code, with a search for lower electronic states, 2 runs (158 to 163 atoms): 109 to 150 s each on 16 vCPUs (AMD EPYC).", "RPBE single point in our DFT code, with a search for lower electronic states, 2 runs (158 to 163 atoms): 111 to 190 s each on 16 vCPUs (AMD EPYC, Intel Xeon).", "HSE06-D3(BJ) single point in our DFT code, with a search for lower electronic states (158 atoms): 21 s on one H200.", "ωB97M-V single point in our DFT code, with a search for lower electronic states (158 atoms): 83 s on one H200.", "HSE06-D3(BJ) single point in our DFT code, with a search for lower electronic states (163 atoms): 25 s on one H100.", "ωB97M-V single point in our DFT code, with a search for lower electronic states (163 atoms): 72 s on one H100.", "r²SCAN+rVV10 force constants by finite differences in our DFT code, 2 runs (158 to 163 atoms): 1,741 to 3,167 s each on 16 vCPUs (AMD EPYC, Intel Xeon).", "r²SCAN+rVV10 force constants by finite differences in our DFT code (5 atoms): 138 s on 8 vCPUs (AMD EPYC)."]}